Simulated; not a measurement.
{"formula": "Hf2CuAl3", "space_group": "P6_3/mmc", "property": "magnetic ground state among collinear orders", "method": {"name": "r²SCAN", "program": "dft", "known_error": "On metals with no moment on V to Ni or in an f shell in our tests, it told rightly whether a magnet has a net moment or is an antiferromagnet in 4 of 7, gave moments to 7 of 18 that have no magnetic order, and made weak magnets' moments several times too large. Its competing phases and elements may have used any of our builds. Put on one zero, their energies agreed within 0.13 meV per atom in nine of ten, but about one magnetic run in fifty ended in another state."}, "notes": ["The moments are spins alone, and a site's is that within a sphere whose radius is about 0.4 of its atom's shortest bond.", "The values with spin–orbit coupling rest on a further run, with no atom moved and the spins started along c. All the others leave it out."], "caution": "Some of these results are doubtful; see the notes after them.", "structure": {"cell": {"a": 5.264, "c": 8.206}, "sites": [["Hf", "4f", "1/3", "2/3", 0.0673], ["Cu", "2a", 0, 0, 0], ["Al", "6h", 0.8312, 0.6624, 0.25]], "relaxed_in": "r²SCAN", "starting_structure": "a calculated one from the Alexandria database"}, "values": {"magnetic_order": "ferromagnetic", "kind_of_order_is_decided_in_this_method": true, "net_moment_μB_per_formula_unit": 1.2, "magnetisation_T": 0.14, "site_moments_μB": {"Hf": 0.35, "Cu": 0.03}, "spin_polarisation_at_fermi_level_percent": -12, "with_spin_orbit": {"sizes_of_spin_moments_μB": {"Hf": 0.33}, "net_spin_moment_μB_per_formula_unit": 1.16}, "without_it_on_the_same_k_points": {"sizes_of_spin_moments_μB": {"Hf": 0.35}, "net_spin_moment_μB_per_formula_unit": 1.21}, "list_of_orders": [{"order": "parallel spins", "energy_meV_per_magnetic_atom": 0}, {"order": "spins opposed in 1/3 of the Hf–Hf pairs at 3.23 Å and 2/3 at 6.18 Å (0.2 μB on Hf)", "energy_meV_per_magnetic_atom": 8.1}, {"order": "spins opposed in 1/3 of the Hf–Hf pairs at 3.23 Å and all at 6.18 Å (0.2 μB on Hf)", "energy_meV_per_magnetic_atom": 9.6}, {"order": "no moments", "energy_meV_per_magnetic_atom": 11.9}]}, "ground_state": {"method": "r²SCAN", "program": "dft", "energy_above_hull_meV_per_atom": 5}, "notes_on_the_results": {"notes": ["By their coarse meshes of k-points, the list's energies can be several meV off.", "The polarisation is averaged over about 0.1 eV, and is negative since it favours the minority spin.", "The crystal lies 5 meV per atom above another structure of this formula, one from the Materials Project in space group R-3m.", "DFT often gives a metal weak moments that the real one lacks, so this one's may not be real.", "This is the lowest state found from ten collinear starts. The list's distances and energies, per Hf, are from rougher runs with fewer k-points, on the structure relaxed from parallel spins. With the two compared states relaxed and with the full k-points, the best other state of short period (spins opposed in 1/3 of the pairs at 3.23 Å and all at 6.18 Å) lies 8.9 meV per Hf higher. An order that turns over less often, as with two layers up and two down, or unevenly, as with one spin in four, lies closer to parallel spins, at +7.8 meV per Hf with the full k-points, but isn't counted as the best other state."]}}